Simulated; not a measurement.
{"formula": "C14H14N2", "space_group": "P-1", "property": "electric field gradients and quadrupole couplings", "method": {"name": "r²SCAN+rVV10", "program": "dft", "known_error": "In our tests on 74 crystals, 83 quadrupole couplings of various elements lay typically 10% from the measured ones, and within 25% four times in five, though small ones can be far off."}, "notes": ["The gradients are for atoms at rest. Vzz is the tensor's principal value of largest size. A coupling is the size of eQVzz/h, for the isotope's tabulated quadrupole moment Q (Stone, IAEA, INDC(NDS)-0833, 2021). A site's number counts its element's sites in the structure's order.", "Our tests had no ²H, and no ¹⁴N in a molecule. Where water or a CH₃, NH₃ or NH₄ group turns, a measured coupling is an average, and can be far smaller.", "The remaining notes are on the crystal's structure and ground state.", "In a crystal of molecules, the gap in r²SCAN+rVV10 was typically 35 to 45% narrower than by G₀W₀ in our tests."], "values": {"sites": {"C1": {"Vzz_1e21_V_per_m2": 3.04, "asymmetry": 0.15}, "C2": {"Vzz_1e21_V_per_m2": 3.01, "asymmetry": 0.12}, "C3": {"Vzz_1e21_V_per_m2": 3.06, "asymmetry": 0.05}, "C4": {"Vzz_1e21_V_per_m2": 2.77, "asymmetry": 0.18}, "C5": {"Vzz_1e21_V_per_m2": 2.83, "asymmetry": 0.17}, "C6": {"Vzz_1e21_V_per_m2": 2.9, "asymmetry": 0.37}, "C7": {"Vzz_1e21_V_per_m2": 1.8, "asymmetry": 0.42}, "C8": {"Vzz_1e21_V_per_m2": 1.77, "asymmetry": 0.47}, "C9": {"Vzz_1e21_V_per_m2": 3.1, "asymmetry": 0.1}, "C10": {"Vzz_1e21_V_per_m2": -3.03, "asymmetry": 0.36}, "C11": {"Vzz_1e21_V_per_m2": -1.03, "asymmetry": 0.45}, "C12": {"Vzz_1e21_V_per_m2": 2.14, "asymmetry": 0.24}, "C13": {"Vzz_1e21_V_per_m2": 3.14, "asymmetry": 0.13}, "C14": {"Vzz_1e21_V_per_m2": 2.07, "asymmetry": 0.39}, "H1": {"Vzz_1e21_V_per_m2": 2.88, "asymmetry": 0.06, "isotope": "2H", "quadrupole_coupling_size_MHz": 0.199, "highest_NQR_line_MHz": 0.152}, "H2": {"Vzz_1e21_V_per_m2": 2.83, "asymmetry": 0.06, "isotope": "2H", "quadrupole_coupling_size_MHz": 0.196, "highest_NQR_line_MHz": 0.15}, "H3": {"Vzz_1e21_V_per_m2": 2.91, "asymmetry": 0.08, "isotope": "2H", "quadrupole_coupling_size_MHz": 0.201, "highest_NQR_line_MHz": 0.155}, "H4": {"Vzz_1e21_V_per_m2": 2.83, "asymmetry": 0.07, "isotope": "2H", "quadrupole_coupling_size_MHz": 0.196, "highest_NQR_line_MHz": 0.15}, "H5": {"Vzz_1e21_V_per_m2": 3.46, "asymmetry": 0.23, "isotope": "2H", "quadrupole_coupling_size_MHz": 0.239, "highest_NQR_line_MHz": 0.193}, "H6": {"Vzz_1e21_V_per_m2": 2.89, "asymmetry": 0.07, "isotope": "2H", "quadrupole_coupling_size_MHz": 0.199, "highest_NQR_line_MHz": 0.153}, "H7": {"Vzz_1e21_V_per_m2": 2.84, "asymmetry": 0.06, "isotope": "2H", "quadrupole_coupling_size_MHz": 0.196, "highest_NQR_line_MHz": 0.15}, "H8": {"Vzz_1e21_V_per_m2": 2.68, "asymmetry": 0.1, "isotope": "2H", "quadrupole_coupling_size_MHz": 0.185, "highest_NQR_line_MHz": 0.143}, "H9": {"Vzz_1e21_V_per_m2": 2.85, "asymmetry": 0.06, "isotope": "2H", "quadrupole_coupling_size_MHz": 0.197, "highest_NQR_line_MHz": 0.151}, "H10": {"Vzz_1e21_V_per_m2": 2.88, "asymmetry": 0.06, "isotope": "2H", "quadrupole_coupling_size_MHz": 0.199, "highest_NQR_line_MHz": 0.152}, "H11": {"Vzz_1e21_V_per_m2": 2.72, "asymmetry": 0.02, "isotope": "2H", "quadrupole_coupling_size_MHz": 0.188, "highest_NQR_line_MHz": 0.142}, "H12": {"Vzz_1e21_V_per_m2": 2.69, "asymmetry": 0.01, "isotope": "2H", "quadrupole_coupling_size_MHz": 0.186, "highest_NQR_line_MHz": 0.14}, "H13": {"Vzz_1e21_V_per_m2": 2.93, "asymmetry": 0.06, "isotope": "2H", "quadrupole_coupling_size_MHz": 0.202, "highest_NQR_line_MHz": 0.155}, "H14": {"Vzz_1e21_V_per_m2": 2.91, "asymmetry": 0.08, "isotope": "2H", "quadrupole_coupling_size_MHz": 0.201, "highest_NQR_line_MHz": 0.155}, "N1": {"Vzz_1e21_V_per_m2": -11.1, "asymmetry": 0.39, "Vzz_axis": "at 88° to the line to its nearest atom, an H", "isotope": "14N", "quadrupole_coupling_size_MHz": 5.48, "highest_NQR_line_MHz": 4.64}, "N2": {"Vzz_1e21_V_per_m2": -10.7, "asymmetry": 0.29, "Vzz_axis": "at 43° to its shortest bond (to C)", "isotope": "14N", "quadrupole_coupling_size_MHz": 5.3, "highest_NQR_line_MHz": 4.36}}}, "structure": {"cell": {"a": 7.057, "b": 7.769, "c": 10.581, "alpha": 80.07, "beta": 73.23, "gamma": 81.08}, "sites": [["C", "2i", 0.031, 0.2567, 0.082], ["C", "2i", 0.052, 0.2195, 0.3083], ["C", "2i", 0.1169, 0.294, 0.1756], ["C", "2i", 0.101, 0.8877, 0.6529], ["C", "2i", 0.1203, 0.8526, 0.8789], ["C", "2i", 0.1897, 0.9239, 0.7461], ["C", "2i", 0.22, 0.6978, 0.3336], ["C", "2i", 0.2857, 0.2238, 0.6587], ["C", "2i", 0.2795, 0.7823, 0.2043], ["C", "2i", 0.3223, 0.5369, 0.3721], ["C", "2i", 0.3577, 0.0387, 0.7026], ["C", "2i", 0.4409, 0.7089, 0.1111], ["C", "2i", 0.4586, 0.4514, 0.8504], ["C", "2i", 0.4839, 0.4622, 0.2785], ["H", "2i", 0.0813, 0.3128, -0.0216], ["H", "2i", 0.1233, 0.2446, 0.3805], ["H", "2i", 0.093, 0.7555, 0.4049], ["H", "2i", 0.1543, 0.9435, 0.5492], ["H", "2i", 0.1647, 0.5227, 0.572], ["H", "2i", 0.1866, 0.8813, 0.9524], ["H", "2i", 0.2344, 0.3794, 0.1468], ["H", "2i", 0.1808, 0.299, 0.7333], ["H", "2i", 0.1988, 0.9072, 0.177], ["H", "2i", 0.3336, 0.5121, 0.9215], ["H", "2i", 0.4224, 0.0351, 0.7855], ["H", "2i", 0.4748, 0.9884, 0.6202], ["H", "2i", 0.4367, 0.6614, 0.6918], ["H", "2i", 0.4883, 0.7754, 0.0102], ["N", "2i", 0.2609, 0.4545, 0.5012], ["N", "2i", 0.3392, 0.2893, 0.536]], "relaxed_in": "r²SCAN+rVV10", "starting_structure": "a measured one from the Crystallography Open Database"}, "ground_state": {"method": "r²SCAN+rVV10", "program": "dft", "energy_above_hull_meV_per_atom": 193, "magnetic_order": "none"}, "notes_on_the_results": {"notes": ["By Löwdin's projections, N1's p orbital along the axis of Vzz holds 1.65 electrons, and the two across it 1.16 each on average; N2's p orbital along the axis of Vzz holds 1.58 electrons, and the two across it 1.10 each on average. These counts move charge from anions to cations, so they compare only between sites with like neighbours, and to about 0.03 electron. In our tests such counts followed large changes of a gradient, but not always those of about 10%.", "The remaining notes are on the crystal's structure and ground state.", "Its volume ends 9% smaller than in the measured structure from which it began. The calculation leaves out thermal and zero-point expansion."]}, "run_times": {"this_property": ["r²SCAN+rVV10 single point with electric field gradients (60 atoms, 90 k-points): 24 s on 16 vCPUs (AMD EPYC).", "r²SCAN+rVV10 single point (60 atoms, 90 k-points): 38 s on 16 vCPUs (AMD EPYC).", "Together these used 17 vCPU-minutes."]}}